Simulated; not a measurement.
{"formula": "Rb2NaCrBr6", "space_group": "Fm-3m", "property": "Bader charges", "method": {"name": "r²SCAN+U+rVV10 (U = 1 eV on Cr), with Bader's analysis of the density", "program": "our DFT code", "known_error": "In our tests on over 100 crystals, our DFT code's and VASP's mean charges of an element differed by 0.01 e in the median, and by about 0.3 e at most, in perchlorates, where our DFT code's match a calculation with all the electrons."}, "notes": ["A Bader charge is not an oxidation state: in a salt it's usually smaller, and in an alloy it also counts how the atoms share the space.", "Our own script averages the atoms' charges, and gives any maximum of the density on a bond between two like atoms of a non-metal or metalloid to those atoms.", "The remaining notes are on the crystal's structure and ground state.", "In our tests on five chlorides and bromides, the gap in r²SCAN with a U was up to 1.5 eV too narrow.", "r²SCAN+U+rVV10 can choose the wrong magnetic order, or give one to a crystal that really has none."], "structure": {"cell": {"a": 10.657}, "sites": [["Rb", "8c", 0.25, 0.25, 0.25], ["Na", "4a", 0, 0, 0], ["Cr", "4b", 0.5, 0.5, 0.5], ["Br", "24e", 0.2645, 0, 0]], "relaxed_in": "r²SCAN+U+rVV10 (U = 1 eV on Cr)", "starting_structure": "a calculated one from the Alexandria database"}, "values": {"mean_charges_e": {"Rb": 0.88, "Na": 0.87, "Cr": 1.52, "Br": -0.69}, "mean_basin_volumes_Å3": {"Rb": 29.7, "Na": 8.8, "Cr": 10.0, "Br": 37.4}}, "ground_state": {"method": "r²SCAN+U+rVV10", "program": "our DFT code", "energy_above_hull_meV_per_atom": 18, "magnetic_order": "antiferromagnetic"}, "run_times": {"this_property": ["Our DFT code, r²SCAN+U+rVV10 single point with Bader charges (20 atoms, 64 k-points, spin-polarised): 36 s on 16 vCPUs (Intel Xeon)."]}}